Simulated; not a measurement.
{"formula": "Y3Fe2Al3O12", "space_group": "Ia-3d", "property": "band gap", "method": {"name": "HSE06, without phonons or spin–orbit coupling", "program": "dft", "known_error": "In our tests on 44 magnetic insulators of 3d metals, HSE06 missed the measured gap, mostly an edge of absorption, by 0.7 eV on average, and was usually too wide."}, "notes": ["Excitations within a partly filled d shell can absorb light far below this gap.", "The remaining notes are on the crystal's structure and ground state.", "r²SCAN+U can choose the wrong magnetic order, or give one to a crystal that really has none."], "values": {"band_gap_eV": 4.22, "gap_type": "direct", "valence_top_at": "Γ", "conduction_bottom_at": "Γ", "least_direct_gap_eV": 4.22, "sizes_of_the_largest_moments_within_atomic_spheres_μB": {"Fe": 4.1}}, "structure": {"cell": {"a": 12.197}, "sites": [["Y", "24c", 0.125, 0, 0.25], ["Fe", "16a", 0, 0, 0], ["Al", "24d", 0.375, 0, 0.25], ["O", "96h", 0.0311, 0.0549, 0.654]], "relaxed_in": "r²SCAN+U (U = 2.5 eV on Fe)", "starting_structure": "a calculated one from the Open Quantum Materials Database"}, "ground_state": {"method": "r²SCAN+U", "program": "dft", "energy_above_hull_meV_per_atom": 5, "band_gap_eV": 3.14, "magnetic_order": "antiferromagnetic"}, "run_times": {"this_property": ["HSE06 single point (80 atoms, 2×2×2 k-mesh, spin-polarised): 53 s on 32 vCPUs (Intel Xeon)."]}}